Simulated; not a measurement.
{"step": "CH3NC(CH2)NCH3* → CH3NC(CH2)NCH2* + H*", "face": "θ-CuAl₂(101)", "about": "Part of a network of reactions for the thermal atomic layer deposition of CuAl2 on itself. The slab was cut from the crystal at rev-vdW-DF2's lattice (a = 6.044, c = 4.870 Å), and is 6.3 Å thick, with its lowest 42% of atoms held and Al and Cu outermost. In rev-vdW-DF2 its surface energy is 20% above that of the lowest face that was tried, (001), at chemical potentials midway between those of the film's equilibria with its two neighbouring solids. In rev-vdW-DF2's tests of this slab with Cl, CO and an adatom, a finer k-mesh than the energies' moved an energy of adsorption by up to 0.03 eV (2.5%), a wider cell (where the site was the same) by 0.01 eV (1.1%), and more held layers by 0.11 eV (10.4%), where the percentages are of those energies' mean size. By rev-vdW-DF2's static energies this ending would take up more Al even at the film's Al-poor limit, so a lone fragment here binds to a face that would probably be partly covered. The film is taken to be this form of the crystal, though it may grow in another, or be amorphous.", "method": "Plane-wave PAW DFT in our DFT code. rev-vdW-DF2 made the structures and vibrations, from starts that learned potentials proposed, and r²SCAN+rVV10, optB88-vdW and RPBE are single points on those structures. optB88-vdW is close kin to rev-vdW-DF2, so their agreement shows little, and RPBE has no dispersion, so it binds large fragments too weakly. A star marks what is adsorbed. Each fragment is alone in its cell on a clean face, where a film that grows is crowded and rough. Energies are electronic, with no zero-point energy unless they say so. The slab is Al48Cu24, with its lowest 30 atoms held, in a cell of 1.41 nm² by 25 Å, with a dipole correction. Its k-mesh is 2×2 shifted for structures and 3×3 shifted for energies, which are extrapolated from a Gaussian smearing of 0.2 eV. Each energy had a search for lower electronic states. rev-vdW-DF2's also tested for a magnet, and the other methods have spin only where it found one. Wavenumbers are with the slab held still, so by the reduced mass the stretch of a bond to one of its atoms is too low, by up to about half where that atom is much the lighter. Reactants and products are each at their lowest found, and apart, from runs that aren't among those timed here. Atoms count as bonded within 1.22 times the sum of their covalent radii plus 0.1 Å, and hollows of different stacking aren't told apart.", "search": "The learned potential PET-MAD began 18 scans and 40 guesses with the bonds half made, and refined the lowest, which it also tried at 24 other places. Another learned potential climbed from 32 copies of the lowest tops. DFT tried 4 of the lowest paths, and a lower one may exist. Moves between sites and conformers are taken to be faster than the step. One calculator jumped between all these structures, which is the likely cause of any warning on its trajectory's energy.", "known_errors": ["Against 15 barriers of small molecules on Ru, Rh, Ir and NiAl, derived from measurements (three are those of functionals that match molecular beams, one of them RPBE), the mean absolute error was 0.41 eV (46% of the mean size) in rev-vdW-DF2, 0.50 (55%) in r²SCAN+rVV10, 0.35 (39%) in optB88-vdW and 0.16 (18%) in RPBE. On average rev-vdW-DF2 put the 7 from the gas 0.56 eV (77%) too low, the 5 splittings on the surface 0.29 eV (31%) too low and the 3 recombinations 0.28 eV (22%) too high. In rev-vdW-DF2, 29 differences between them of over 0.2 eV (0.87 on average) were 58% off, and 86% had the right sign. So rev-vdW-DF2 missed our pass mark (0.2 eV and 25%, with differences under 50% off and 85% right in sign). RPBE met it. Trends between faces are barely tested. No measured case had a halogen, a precursor or a large ligand, or was on Mo or a silicide.", "A random 162 steps were searched again on PET-MAD alone, about three times as hard and from another seed. In rev-vdW-DF2 its top was over 0.1 eV lower (about 14% of a typical barrier) in 24, and that much higher in 11. Only 10 of the lower ones were converged saddles that lead to the products, and those were at most 0.5 eV lower.", "As a test of the program alone, VASP made r²SCAN+rVV10 single points on the same structures for 1099 steps of smaller fragments without spin. Its barriers differed from our DFT code's by a mean 0.004 eV (0.6% of their mean size), and by at most 0.03."], "outcome": "The top is a saddle that was converged on DFT's forces, with a negative curvature along its mode. DFT relaxations from its two sides gave the structures before and after it. Those could stop at 0.05 eV/Å, so either may be a shelf and no true minimum.", "top_above_the_reactants_eV": {"rev-vdW-DF2": 1.14, "r²SCAN+rVV10": 1.03, "optB88-vdW": 1.19, "RPBE": 1.12, "range": "0.16 eV, 14% of their mean size (0.16 eV without RPBE)"}, "reaction_energy_eV": {"rev-vdW-DF2": 0.12, "r²SCAN+rVV10": -0.18, "optB88-vdW": 0.15, "RPBE": 0.3, "range": "0.48 eV, 256% of their mean size (0.33 eV without RPBE)", "signs": "differ"}, "rates": {"about": "By transition-state theory, at kT/h over the highest in free energy of the top and the two sides, with no tunnelling, diffusion or count of equivalent paths. Where two fragments meet, a constant is per site, and is to be multiplied by both coverages. The adsorbate's atoms vibrate harmonically on a rigid slab, with imaginary modes and those under 50 cm⁻¹ raised to that, which understates the entropy of what is loosely bound.", "°C": [200, 300, 400], "forward": {"rev-vdW-DF2_zero_point_change_to_the_top_eV": -0.19, "rev-vdW-DF2_prefactor_over_the_top_at_300_°C_per_s": "7.2e+12", "log10_rate_constant_per_s": {"rev-vdW-DF2": [2.7, 4.5, 5.8], "r²SCAN+rVV10": [3.9, 5.5, 6.7], "optB88-vdW": [2.1, 4.1, 5.4], "RPBE": [3.0, 4.8, 6.0], "range": [1.8, 1.4, 1.3], "range_without_RPBE": [1.8, 1.4, 1.3]}}, "backward": {"rev-vdW-DF2_zero_point_change_to_the_top_eV": -0.05, "rev-vdW-DF2_prefactor_over_the_top_at_300_°C_per_s": "6.1e+13", "log10_rate_constant_per_s": {"rev-vdW-DF2": [3.3, 5.2, 6.6], "r²SCAN+rVV10": [1.3, 3.6, 5.1], "optB88-vdW": [3.1, 5.0, 6.4], "RPBE": [5.5, 7.1, 8.1], "range": [4.2, 3.5, 3.0], "range_without_RPBE": [2.0, 1.6, 1.5]}}}, "in_rev-vdW-DF2": {"apart": {"CH3NC(CH2)NCH3*": "C to 1 Al; N to 2 Al; N to 1 Al and 1 Cu", "CH3NC(CH2)NCH2*": "C to 1 Al (×2); N to 1 Al and 1 Cu; N to 1 Al", "H*": "H to 1 Al and 1 Cu"}, "along_the_path": {"before": {"eV_against_the_top_on_the_structures_mesh": -0.83, "parting_C11–H13_Å": 1.11, "bonded": "C to 1 Al; N to 1 Al and 1 Cu; N to 1 Al"}, "top": {"eV_against_the_top_on_the_structures_mesh": 0.0, "parting_C11–H13_Å": 1.78, "bonded": "C to 1 Al; N to 1 Al and 1 Cu; N to 1 Al; H to 1 Al and 1 Cu"}, "after": {"eV_against_the_top_on_the_structures_mesh": -0.13, "parting_C11–H13_Å": 2.64, "bonded": "N to 1 Al and 1 Cu; N to 1 Al; H to 1 Al and 1 Cu"}}, "at_the_top": {"bonds_to_the_slab_Å": {"C4–Al(s)": [2.5], "N5–Al(s)": [1.98], "N5–Cu(s)": [2.07], "N10–Al(s)": [1.97], "H13–Cu(s)": [1.74], "H13–Al(s)": [1.92]}, "own_bonds_Å": {"C1–C4": 1.35, "C4–N5": 1.42, "N5–C6": 1.46, "C4–N10": 1.42, "N10–C11": 1.32}, "bader_charge_e": -1.5, "bader_charges_e": {"C1": -0.05, "C4": 0.61, "N5": -1.31, "C6": 0.33, "N10": -1.39, "C11": 0.55}, "work_function_eV": {"clean": 4.6, "with_it": 4.11}, "d_band_centre_of_the_bonded_atoms_when_clean_eV": -3.3, "largest_move_of_a_slab_atom_Å": 0.35, "wavenumbers_cm-1": "575i 60 94 130 175 218 223 229 283 308 345 399 553 567 581 635 691 756 763 836 876 925 1073 1104 1137 1138 1186 1213 1358 1390 1402 1417 1444 1496 1596 2895 2957 2977 2991 3082 3090 3167", "structure_Å": "C1 0.00 0.00 3.11; H2 0.67 0.68 3.63; H3 0.00 -1.04 3.42; C4 -0.80 0.42 2.11; N5 -1.75 -0.34 1.38; C6 -2.54 -1.29 2.16; H7 -2.97 -0.80 3.05; H8 -3.37 -1.67 1.54; H9 -1.95 -2.16 2.48; N10 -0.94 1.73 1.60; C11 -0.32 2.80 2.06; H12 0.33 2.73 2.94; H13 1.00 3.31 0.98; H14 -0.79 3.76 1.86; Al(s) -2.23 1.18 0.22; Cu(s) -0.90 -1.22 -0.28; Cu(s) 2.07 2.72 -0.25; Al(s) 0.72 4.85 -0.13"}}, "run_times": ["a search for a fragment's poses with the learned potential PET-MAD (86 atoms): 649 s on 16 vCPUs (Intel Xeon).", "a search for a step's saddles with the learned potential PET-MAD (86 atoms): 914 s on 16 vCPUs (AMD EPYC).", "rev-vdW-DF2 search for a saddle and its ends in our DFT code, with the learned potential PET-MAD choosing the steps, 2 runs (86 atoms): 549 to 565 s each on 16 vCPUs (AMD EPYC, Intel Xeon).", "rev-vdW-DF2 relaxation of a slab in our DFT code (72 atoms): 53 s on 16 vCPUs (Intel Xeon).", "rev-vdW-DF2 single point on a slab in our DFT code, with a search for lower electronic states, 3 runs (72 to 86 atoms): 18 to 532 s each on 16 vCPUs (AMD EPYC, Intel Xeon).", "r²SCAN+rVV10 single point on a slab in our DFT code, with a search for lower electronic states, 2 runs (72 to 86 atoms): 149 to 322 s each on 16 vCPUs (AMD EPYC, Intel Xeon).", "optB88-vdW single point on a slab in our DFT code, with a search for lower electronic states, 2 runs (72 to 86 atoms): 32 to 48 s each on 16 vCPUs (Intel Xeon).", "RPBE single point on a slab in our DFT code, with a search for lower electronic states, 2 runs (72 to 86 atoms): 27 to 61 s each on 16 vCPUs (AMD EPYC, Intel Xeon).", "searches for saddles and their ends with a learned potential, and not DFT (86 atoms): 13 s on one shared H100.", "rev-vdW-DF2 force constants of an adsorbate by finite differences in our DFT code, 3 runs (86 atoms): 341 to 539 s each on 16 vCPUs (AMD EPYC, Intel Xeon)."]}